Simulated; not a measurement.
{"formula": "AgPN2", "space_group": "I-42d", "property": "Bader charges", "method": {"name": "r²SCAN, with Bader's analysis of the density", "program": "our DFT code", "known_error": "In our tests on over 100 crystals, our DFT code's and VASP's mean charges of an element differed by 0.01 e in the median, and by about 0.3 e at most, in perchlorates, where our DFT code's match a calculation with all the electrons."}, "notes": ["A Bader charge is not an oxidation state: in a salt it's usually smaller, and in an alloy it also counts how the atoms share the space.", "Our own script averages the atoms' charges, and gives any maximum of the density on a bond between two like atoms of a non-metal or metalloid to those atoms.", "The remaining notes are on the crystal's structure and ground state.", "The gap in r²SCAN is typically 20 to 30% too narrow, by our tests."], "structure": {"cell": {"a": 4.868, "c": 7.447}, "sites": [["Ag", "4a", 0, 0, 0], ["P", "4b", 0, 0, 0.5], ["N", "8d", 0.3785, 0.25, 0.125]], "relaxed_in": "r²SCAN", "starting_structure": "a calculated one from the Alexandria database"}, "values": {"mean_charges_e": {"Ag": 0.56, "P": 3.62, "N": -2.09}, "mean_basin_volumes_Å3": {"Ag": 15.9, "P": 3.3, "N": 12.4}}, "ground_state": {"method": "r²SCAN", "program": "our DFT code", "energy_above_hull_meV_per_atom": 114, "magnetic_order": "none"}, "run_times": {"this_property": ["Our DFT code, r²SCAN single point with Bader charges (8 atoms, 432 k-points): 18 s on 4 vCPUs (AMD EPYC)."]}}